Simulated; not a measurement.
{"formula": "Sr2GeO4", "space_group": "Fddd", "property": "phonon spectrum", "method": {"name": "harmonic phonons by finite displacements in r²SCAN", "program": "The DFT code for the forces and phonopy 4.13 for the interpolation, with our own scripts for the force constants and sums", "known_error": "In our tests of r²SCAN on insulators without moments, the highest optical frequency at Γ, without any longitudinal shift, was typically 1.3% from the measured one (91 crystals) and the entropy at 298 K 1.2% (62), with nine in ten within about 6 and 4%, but one soft polar mode was 30% too low."}, "notes": ["The force constants are from frozen waves at 5 distinct wavevectors, on a superlattice that is at least 12 Å across.", "The LO–TO splitting is from Born charges and ε∞ found by perturbation theory with r²SCAN.", "The optical frequencies at Γ are without the shift of the longitudinal modes.", "The sums over the modes are given whether or not the crystal survives to each temperature, and leave out anharmonicity and thermal expansion.", "An instability between the calculated wavevectors could be missed, as could a weak one to a uniform strain.", "The Debye temperature is that of a Debye spectrum with the same mean frequency, and can lie far from the usual one, which rests on the sound waves.", "The dispersion's lines are in the reciprocal axes of the conventional cell, and run from Γ up to the wave that doubles the primitive cell. A point with * is interpolated, which is least sure for the lowest branches, and can make a real mode imaginary. At ζ = 0 the longitudinal modes have their shift for that direction.", "Wavevectors q are in the reciprocal axes of the conventional cell. After ≡ comes the shortest equivalent one.", "The remaining notes are on the crystal's structure and ground state.", "The gap in r²SCAN is typically 20 to 30% too narrow, by our tests."], "values": {"has_imaginary_modes": false, "highest_frequency_cm-1": 770, "optical_frequencies_at_gamma_cm-1": [68, 73, 105, 106, 120, 140, 152, 154, 170, 170, 171, 175, 181, 185, 195, 203, 232, 248, 250, 253, 272, 293, 336, 341, 350, 364, 378, 397, 398, 431, 434, 664, 685, 691, 694, 710, 724, 740, 746], "highest_longitudinal_frequency_at_gamma_cm-1": 770, "frequencies_at_zone_boundary_cm-1": {"q = (0, 0, 1)": [37, 37, 64, 64, 111, 111, 139, 139, 146, 146, 167, 167, 172, 172, 174, 174, 189, 189, 212, 212, 230, 230, 284, 284, 317, 317, 354, 354, 371, 371, 419, 419, 441, 441, 695, 695, 711, 711, 716, 716, 744, 744], "q = (0, 1, 0)": [60, 60, 71, 71, 88, 88, 112, 112, 132, 132, 151, 151, 181, 181, 184, 184, 198, 198, 225, 225, 233, 233, 270, 270, 318, 318, 345, 345, 389, 389, 394, 394, 462, 462, 661, 661, 704, 704, 740, 740, 758, 758], "q = (1/2, 1/2, 1/2)": [63, 79, 88, 94, 97, 106, 111, 116, 130, 141, 149, 159, 164, 171, 184, 189, 191, 197, 215, 224, 226, 236, 269, 286, 298, 309, 350, 366, 372, 384, 399, 417, 435, 453, 674, 681, 698, 714, 716, 741, 744, 763], "q = (1, 0, 0) ≡ (0, 1, 1)": [70, 70, 81, 81, 115, 115, 128, 128, 128, 128, 154, 154, 182, 182, 183, 183, 190, 190, 223, 223, 231, 231, 279, 279, 313, 313, 368, 368, 372, 372, 388, 388, 457, 457, 670, 670, 716, 716, 741, 741, 747, 747]}, "dispersion_cm-1": {"(ζ, 0, 0)": {"ζ = 0": [0, 0, 0, 68, 73, 105, 106, 120, 140, 152, 154, 170, 171, 175, 181, 185, 195, 203, 219, 232, 248, 253, 261, 272, 293, 336, 350, 364, 378, 397, 398, 398, 431, 434, 664, 691, 694, 710, 724, 740, 746, 760], "ζ = 1/2*": [36, 66, 78, 100, 118, 120, 126, 127, 127, 136, 143, 144, 171, 173, 184, 186, 194, 201, 211, 222, 228, 239, 265, 290, 297, 312, 358, 360, 374, 383, 393, 422, 434, 441, 669, 691, 699, 710, 734, 741, 742, 752], "ζ = 1": [70, 70, 81, 81, 115, 115, 128, 128, 128, 128, 154, 154, 182, 182, 183, 183, 190, 190, 223, 223, 231, 231, 279, 279, 313, 313, 368, 368, 372, 372, 388, 388, 457, 457, 670, 670, 716, 716, 741, 741, 747, 747]}, "(0, ζ, 0)": {"ζ = 0": [0, 0, 0, 68, 73, 105, 106, 120, 140, 152, 154, 169, 170, 171, 181, 185, 195, 203, 217, 232, 248, 250, 261, 272, 293, 336, 341, 350, 364, 378, 398, 431, 434, 471, 664, 685, 691, 694, 724, 740, 746, 770], "ζ = 1/2*": [30, 36, 76, 77, 91, 111, 111, 123, 125, 128, 128, 149, 173, 182, 186, 194, 200, 205, 211, 229, 241, 246, 260, 273, 307, 332, 342, 348, 376, 384, 394, 403, 456, 467, 660, 672, 697, 703, 735, 741, 744, 769], "ζ = 1": [60, 60, 71, 71, 88, 88, 112, 112, 132, 132, 151, 151, 181, 181, 184, 184, 198, 198, 225, 225, 233, 233, 270, 270, 318, 318, 345, 345, 389, 389, 394, 394, 462, 462, 661, 661, 704, 704, 740, 740, 758, 758]}, "(0, 0, ζ)": {"ζ = 0": [0, 0, 0, 68, 73, 105, 106, 120, 140, 152, 155, 169, 170, 171, 175, 181, 185, 203, 217, 232, 250, 252, 253, 272, 293, 336, 341, 364, 378, 397, 398, 431, 434, 442, 685, 691, 694, 710, 724, 732, 740, 746], "ζ = 1/2*": [22, 29, 63, 71, 82, 108, 117, 126, 140, 148, 161, 167, 167, 175, 180, 182, 188, 203, 203, 227, 234, 244, 264, 285, 301, 331, 343, 365, 370, 385, 404, 430, 437, 442, 688, 694, 701, 708, 720, 728, 741, 746], "ζ = 1": [37, 37, 64, 64, 111, 111, 139, 139, 146, 146, 167, 167, 172, 172, 174, 174, 189, 189, 212, 212, 230, 230, 284, 284, 317, 317, 354, 354, 371, 371, 419, 419, 441, 441, 695, 695, 711, 711, 716, 716, 744, 744]}}, "density_of_states": {"bin_width_cm-1": 40, "percent_of_modes": [1, 6, 10, 11, 14, 10, 4, 6, 4, 8, 4, 4, 0, 0, 0, 0, 3, 7, 8, 1]}, "mean_frequency_cm-1": 319, "mean_frequency_by_element_cm-1": {"Sr": 142, "Ge": 294, "O": 413}, "debye_temperature_of_the_mean_frequency_K": 612, "widest_gap_cm-1": 188, "branch_groups": [{"branches": 34, "range_cm-1": [0, 471], "kinetic_energy_percent": {"O": 50, "Sr": 35, "Ge": 14}}, {"branches": 8, "range_cm-1": [659, 770], "kinetic_energy_percent": {"O": 86, "Ge": 14}}], "zero_point_energy_meV_per_atom": 59.3, "vibrational_free_energy_meV_per_atom": {"50 K": 59, "100 K": 57, "200 K": 45, "298 K": 24, "600 K": -75, "1000 K": -263}, "vibrational_entropy_J_per_K_mol_atoms": {"50 K": 2.0, "100 K": 6.8, "200 K": 16.1, "298 K": 23.4, "600 K": 38.7, "1000 K": 50.9}, "isochoric_heat_capacity_J_per_K_mol_atoms": {"50 K": 4.2, "100 K": 10.1, "200 K": 16.7, "298 K": 19.9, "600 K": 23.3, "1000 K": 24.3}, "isochoric_specific_heat_at_298_K_J_per_g_K": 0.447, "mean_on_site_force_constant_N_per_m": {"Sr": 124, "Ge": 577, "O": 204}, "rms_displacement_along_one_axis_at_298_K_Å": {"Sr": 0.091, "Ge": 0.079, "O": 0.103}, "rms_displacement_along_one_axis_at_0_K_Å": {"Sr": 0.041, "Ge": 0.037, "O": 0.061}, "rms_displacement_by_axis_at_298_K_Å": {"Sr": {"a": 0.09, "b": 0.098, "c": 0.084}, "Ge": {"a": 0.074, "b": 0.085, "c": 0.077}, "O": {"a": 0.103, "b": 0.106, "c": 0.1}}}, "structure": {"origin_choice": 2, "cell": {"a": 6.574, "b": 10.463, "c": 13.05}, "sites": [["Sr", "16f", 0.125, 0.439, 0.125], ["Ge", "8a", 0.125, 0.125, 0.125], ["O", "32h", 0.0327, 0.2689, 0.4441]], "relaxed_in": "r²SCAN", "starting_structure": "a calculated one from the Alexandria database"}, "ground_state": {"method": "r²SCAN", "program": "dft", "energy_above_hull_meV_per_atom": 22, "magnetic_order": "none"}, "notes_on_the_results": {"notes": ["The zone's boundary is listed only where a wave doubles the cell. The softest mode there has 58% of its kinetic energy on Sr, 22% on Ge and 20% on O.", "The remaining notes are on the crystal's structure and ground state.", "The crystal lies 22 meV per atom above another structure of this formula, one from the Materials Project in space group Pna2_1."]}, "run_times": {"this_property": ["r²SCAN single point, 13 runs (14 atoms, 4×4×4 k-mesh): 11 to 23 s each on 4 vCPUs (AMD EPYC), summing to 4.4 min.", "r²SCAN single point, 39 runs (28 atoms, 32 k-points): 11 to 22 s each on 16 vCPUs (AMD EPYC), summing to 10 min.", "r²SCAN DFPT permittivity and Born charges with their ground state (14 atoms, 45 k-points, further k-points of its own for the field's response): 12 s on 16 vCPUs (AMD EPYC).", "phonopy, phonon spectrum and thermal properties from given force constants (14 atoms): 9 s on 4 vCPUs (Intel Xeon).", "phonopy, phonon density of states from given force constants (14 atoms): 4 s on 4 vCPUs (Intel Xeon).", "phonopy, phonon dispersion from given force constants (14 atoms): 1 s on 4 vCPUs (Intel Xeon).", "Together these used 3.1 vCPU-hours."]}}